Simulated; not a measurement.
{"formula": "Rb2PbUO6", "space_group": "Fm-3m", "property": "spin–orbit splittings at the band edges", "method": {"name": "r²SCAN with spin–orbit coupling", "program": "dft", "known_error": "In our tests on 11 semiconductors with no atom heavier than tellurium, r²SCAN's split-off energies were typically 5% under the measured ones (in Carrier and Wei, arXiv:cond-mat/0403409), while its gaps are usually too narrow, and its spin splittings have had only one test against measurement (Sakano et al., arXiv:1205.3005)."}, "notes": ["The bands, and so the gap, were made self-consistent with spin–orbit coupling, with no atom moved.", "The crystal has an inversion, which with time reversal keeps every level twofold, so no band's spins are split.", "The remaining notes are on the crystal's structure and ground state.", "Where empty 5f levels set the gap, that in r²SCAN can be far narrower than a hybrid functional's, and we haven't tested it against measurement.", "With spin–orbit coupling a gap in r²SCAN is usually too narrow, so it needn't be nearer the real one than the gap without."], "structure": {"cell": {"a": 8.559}, "sites": [["Rb", "8c", 0.25, 0.25, 0.25], ["Pb", "4a", 0, 0, 0], ["U", "4b", 0.5, 0.5, 0.5], ["O", "24e", 0.2572, 0, 0]], "relaxed_in": "r²SCAN", "starting_structure": "a calculated one from the Alexandria database"}, "values": {"r²SCAN_gap_without_the_coupling_eV": 2.06, "r²SCAN_gap_with_the_coupling_eV": 1.74, "valence_top_at": "L", "conduction_bottom_at": "L", "valence_spin_splitting_meV": 0, "valence_spin_splitting_coefficient_α_eV_Å": 0, "conduction_spin_splitting_meV": 0, "conduction_spin_splitting_coefficient_α_eV_Å": 0}, "ground_state": {"method": "r²SCAN", "program": "dft", "energy_above_hull_meV_per_atom": 5, "magnetic_order": "none"}, "notes_on_the_results": {"notes": ["Without the coupling, neither edge is a threefold level that lies clear of the other bands, so no split-off energy is given."]}, "run_times": {"this_property": ["r²SCAN+SOC single point with band energies (10 atoms, 4×4×4 k-mesh, with a search for the band edges over many further k-points): 5 s on 16 vCPUs (Intel Xeon)."]}}